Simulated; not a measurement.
{"formula": "C9H9ClN4O", "space_group": "P-1", "property": "Bader charges", "method": {"name": "r²SCAN+rVV10, with Bader's analysis of the density", "program": "our DFT code", "known_error": "In our tests on over 100 crystals, our DFT code's and VASP's mean charges of an element differed by 0.01 e in the median, and by about 0.3 e at most, in perchlorates, where our DFT code's match a calculation with all the electrons."}, "notes": ["Sites are numbered by element in the order of the structure's list, and are given only where an element's atoms differ by 0.05 e or more.", "A Bader charge is not an oxidation state: in a salt it's usually smaller, and in an alloy it also counts how the atoms share the space.", "Our own script averages the atoms' charges, and gives any maximum of the density on a bond between two like atoms of a non-metal or metalloid to those atoms.", "The remaining notes are on the crystal's structure and ground state.", "In a crystal of molecules, the gap in r²SCAN+rVV10 was typically 35 to 45% narrower than by G₀W₀ in our tests."], "structure": {"cell": {"a": 3.844, "b": 11.478, "c": 11.678, "alpha": 116.84, "beta": 91.25, "gamma": 93.46}, "sites": [["C", "2i", 0.0447, 0.1462, 0.3319], ["C", "2i", 0.0568, 0.0858, 0.4193], ["C", "2i", 0.1204, 0.1717, 0.1546], ["C", "2i", 0.1377, 0.5973, 0.8676], ["C", "2i", 0.1569, 0.6147, 0.757], ["C", "2i", 0.2455, 0.4831, 0.865], ["C", "2i", 0.2849, 0.5185, 0.646], ["C", "2i", 0.3757, 0.3883, 0.7545], ["C", "2i", 0.3978, 0.4053, 0.6446], ["H", "2i", 0.0532, 0.8507, 0.4902], ["H", "2i", 0.0361, 0.6709, 0.9537], ["H", "2i", 0.0883, 1.0103, 0.6246], ["H", "2i", 0.1675, 0.9056, 0.0926], ["H", "2i", 0.2306, 0.4674, 0.9494], ["H", "2i", 0.3257, 0.0708, 0.4382], ["H", "2i", 0.292, 0.5327, 0.5608], ["H", "2i", 0.5027, 0.3325, 0.5584], ["H", "2i", 0.4586, 0.0141, 0.8905], ["O", "2i", 0.2116, 0.1537, 0.0478], ["N", "2i", 0.0481, 0.7283, 0.7541], ["N", "2i", 0.0946, 0.7453, 0.645], ["N", "2i", 0.1747, 0.0919, 0.2126], ["N", "2i", 0.3394, 0.9756, 0.1601], ["Cl", "2i", 0.49, 0.7529, 0.2436]], "relaxed_in": "r²SCAN+rVV10", "starting_structure": "a measured one from the Crystallography Open Database"}, "values": {"mean_charges_e": {"C": 0.39, "H": 0.16, "O": -1.26, "N": -0.84, "Cl": -0.26}, "charges_of_unlike_sites_e": {"C1": 1.12, "C2": 0.0, "C3": 1.9, "C4": 0.01, "C5": 0.35, "C6": 0.01, "C7": 0.01, "C8": 0.04, "C9": 0.02, "H1": 0.06, "H2": 0.1, "H3": 0.07, "H4": 0.44, "H5": 0.07, "H6": 0.06, "H7": 0.09, "H8": 0.09, "H9": 0.43, "N1": -0.94, "N2": -0.78, "N3": -0.96, "N4": -0.69}, "mean_basin_volumes_Å3": {"C": 9.1, "H": 5.5, "O": 17.1, "N": 12.3, "Cl": 31.1}}, "ground_state": {"method": "r²SCAN+rVV10", "program": "our DFT code", "energy_above_hull_meV_per_atom": 288, "magnetic_order": "none"}, "notes_on_the_results": {"notes": ["The remaining notes are on the crystal's structure and ground state.", "Its volume ends 8% smaller than in the measured structure from which it began. The calculation leaves out thermal and zero-point expansion."]}, "run_times": {"this_property": ["Our DFT code, r²SCAN+rVV10 single point with Bader charges (48 atoms, 90 k-points): 34 s on 16 vCPUs (AMD EPYC)."]}}